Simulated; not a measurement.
{"material": "amorphous SiO₂/largely crystalline HfO₂ with an oxide layer of 75% Li and 25% V", "family": "dipole layers between amorphous silica and largely crystalline hafnia", "design": {"dopant": "V", "codopant": "Li", "share": 75}, "added_cations_1e14_per_cm2": {"Li": 5.44, "V": 1.81}, "method": "Learned potentials made this structure. NEP89 quenched the two films, and PET-MAD relaxed them, and then, with every mass set to 25 u, melted the middle of the stack at 5000 K, held it at 3200 K for 4.5 ps, cooled it to 1400 K in 9 ps and then to 100 K, and relaxed it. r²SCAN at 500 eV (PAW, Γ point, dipole correction) then relaxed it for up to 12 steps, towards 0.12 eV/Å. Atoms tagged 0 stayed where the potentials put them, and those tagged 2 moved as one body. The undoped stacks' and crystalline oxides' values were calculated beforehand in the DFT code, with the same PAW files. A threshold shift is the vacuum step of a blank, which is the same stack with a layer of HfO₂, less this stack's.", "check_against_measurements": "This method missed its check: for six elements, differences between mean shifts were 0.32 V off, where 0.25 was allowed and predicting no change gives 0.44. That supports a large change's direction, and not its size. The other quantities are unchecked. No measured shift was compared for Li. No measured shift was compared for V.", "limits": "There is no silicon channel, gate metal or fixed charge, and the layer was put at the interface by hand. The potentials have no explicit long-range electrostatics. PET-MAD's energies favour large dipoles more than r²SCAN's do, so it probably exaggerates differences between layers. The slab's free faces can set its gap. The melt's height is fixed by an assumed volume for each oxide, which the added thickness mostly repeats.", "note": "This is one small glass. Its step scatters from glass to glass by 0.6 to 1.2 V, depending on the layer, so only the mean of many is a prediction. A state's shares are as the DFT code divides it among the atoms, and another division would give other shares.", "zero_of_the_shifts": "The blank only adds HfO₂ to HfO₂, which should shift nothing, yet its vacuum step lies 0.26 ± 0.05 V from that of the stack with no layer, for an unknown cause. So the zero of these shifts is unsure by about that much, and those from the blank were mostly more negative than the measured ones.", "threshold_shift_of_all_cells_V": {"mean": -0.813, "standard_error": 0.087, "cells": 126, "mean_from_the_stack_with_no_layer": -0.547}, "r2SCAN": {"vacuum_step_hafnia_less_silica_eV": -2.284, "slab_gap_eV": 1.815, "highest_filled_state_shares": {"O": 0.93, "Si": 0.05, "Hf": 0.0, "Li": 0.02, "V": 0.0}, "lowest_empty_state_shares": {"O": 0.26, "Si": 0.01, "Hf": 0.02, "Li": 0.0, "V": 0.71}, "threshold_shift_V": 0.918, "largest_force_left_eV_per_angstrom": 0.136, "dopants": {"Li": {"effective_coordination_number": 2.81, "oxygen_bond_angstrom": 1.928, "share_of_its_oxygens_on_Si": 0.36, "share_of_its_oxygens_on_Hf": 0.5}, "V": {"effective_coordination_number": 3.87, "oxygen_bond_angstrom": 1.737, "share_of_its_oxygens_on_Si": 0.44, "share_of_its_oxygens_on_Hf": 0.33}}, "Si_O_Si_bridges": 42, "oxygens_on_one_Si": 12, "O_O_bonds": 0}, "structure_from_the_learned_potentials": {"cell_angstrom": [10.5, 10.5, 28.0], "elements": "O O O O O Si Si O Si Si Si Si O O O O O O Si O O O Si O Si Si O Si Si O O O O O O Si O O O O Si O O O O Si Si Si O O O Si Si Si O O O O O O O Si O O O Si O O Si Si O O Hf O O O Hf Hf O O O O Hf O O Hf O O Hf O Hf O O O Hf O O O O O Hf Hf O O O O O O O Hf O O O O O O O Hf Hf Hf Hf O O O O O Hf O O Hf Hf O O Hf Hf O O Hf Hf O Hf Hf O O O Li O Li Li O V V O Li O O Li O O Li", "tags": "0001110111010010110000111011001110100011000101001010110000100111100011111221121121211121112222111222211222222112111211222111222222121121121112211111111111111111", "positions_angstrom": [[0.65, 7.372, 8.596], [7.923, 1.244, 8.824], [8.606, 9.774, 5.811], [1.5, 1.252, 17.096], [3.161, 9.816, 10.492], [7.895, 6.61, 9.982], [7.054, 9.508, 6.254], [6.698, 6.688, 11.066], [7.919, 2.86, 9.191], [6.236, 6.778, 12.639], [3.577, 5.791, 7.186], [1.78, 8.614, 14.419], [9.646, 9.429, 8.119], [1.666, 3.479, 5.259], [8.915, 7.883, 10.112], [0.365, 2.667, 7.357], [8.817, 5.353, 10.391], [2.648, 5.954, 11.241], [6.63, 6.561, 6.989], [2.725, 1.775, 6.881], [2.504, 6.864, 6.587], [7.392, 6.573, 8.434], [2.724, 2.292, 11.597], [1.537, 1.253, 11.219], [6.697, 3.991, 14.065], [6.426, 0.661, 8.562], [5.513, 0.373, 9.837], [9.939, 4.249, 10.687], [10.016, 9.482, 6.551], [9.395, 3.806, 5.487], [9.312, 2.854, 10.128], [5.702, 3.172, 13.178], [5.269, 9.599, 12.157], [0.58, 0.2, 6.368], [8.322, 3.523, 13.939], [1.262, 1.297, 7.371], [8.175, 3.65, 7.8], [7.003, 2.709, 5.56], [6.644, 3.298, 9.967], [3.004, 3.461, 10.503], [0.353, 3.848, 6.211], [1.536, 0.612, 8.799], [5.041, 6.431, 7.278], [4.115, 1.434, 11.724], [3.737, 4.37, 6.44], [3.064, 6.465, 12.724], [5.783, 1.675, 5.87], [3.136, 2.977, 5.875], [6.493, 3.719, 15.661], [4.432, 2.27, 5.142], [1.462, 10.143, 13.991], [7.929, 3.869, 6.213], [2.363, 4.911, 10.047], [1.697, 10.46, 10.246], [6.676, 9.743, 7.827], [6.801, 7.912, 6.084], [5.627, 1.62, 7.504], [6.175, 0.134, 5.428], [2.04, 7.664, 13.116], [0.434, 5.36, 6.827], [0.163, 8.031, 6.134], [10.179, 8.481, 9.317], [0.516, 9.367, 10.409], [4.624, 6.849, 12.681], [0.326, 8.373, 15.252], [0.928, 6.899, 7.04], [2.892, 5.455, 8.618], [7.207, 5.324, 6.102], [4.552, 10.473, 11.049], [2.313, 3.885, 14.296], [0.779, 4.654, 9.899], [2.9, 5.312, 13.857], [10.392, 2.644, 17.316], [1.493, 0.251, 20.845], [10.237, 8.356, 22.855], [6.71, 6.823, 19.234], [10.155, 0.054, 14.813], [3.24, 1.668, 21.328], [3.053, 8.377, 15.377], [10.297, 1.559, 19.11], [6.741, 0.298, 22.8], [10.034, 2.01, 15.428], [10.238, 6.916, 21.331], [6.112, 0.327, 14.402], [8.385, 1.98, 17.392], [8.466, 5.847, 18.627], [4.988, 8.031, 21.041], [1.407, 6.586, 17.103], [1.343, 0.109, 18.778], [5.033, 1.328, 17.07], [4.989, 9.504, 22.43], [8.5, 5.502, 20.845], [3.239, 0.299, 22.801], [8.486, 8.028, 21.043], [3.235, 2.408, 17.267], [1.76, 3.62, 17.995], [6.942, 9.78, 17.876], [6.735, 8.357, 22.858], [4.989, 2.782, 21.038], [6.741, 5.547, 22.8], [4.99, 4.254, 22.428], [1.3, 5.424, 18.683], [7.555, 0.422, 12.065], [10.242, 5.548, 22.805], [3.24, 5.549, 22.803], [3.24, 8.358, 22.856], [8.5, 0.251, 20.845], [1.492, 5.501, 20.846], [10.242, 0.296, 22.803], [10.373, 8.184, 17.341], [4.609, 3.662, 18.102], [8.49, 2.78, 21.043], [3.196, 6.338, 19.095], [10.077, 9.442, 19.035], [3.175, 3.184, 15.462], [1.489, 8.029, 21.044], [8.453, 9.746, 14.291], [3.264, 7.649, 17.183], [3.238, 6.919, 21.33], [6.737, 6.918, 21.331], [1.49, 9.504, 22.43], [1.785, 8.977, 17.836], [9.886, 4.463, 18.055], [7.008, 4.44, 18.434], [4.994, 0.255, 20.845], [10.241, 3.107, 22.852], [8.49, 9.503, 22.43], [6.738, 3.108, 22.854], [1.492, 2.779, 21.041], [1.492, 4.253, 22.43], [8.532, 0.254, 18.591], [3.242, 3.107, 22.855], [4.421, 8.905, 18.222], [5.15, 5.495, 18.697], [6.739, 1.67, 21.329], [10.278, 6.764, 19.207], [9.559, 10.1, 16.763], [8.493, 4.253, 22.43], [5.172, 0.112, 18.698], [6.721, 1.473, 19.238], [6.522, 2.812, 17.396], [10.241, 1.666, 21.328], [4.991, 5.504, 20.844], [3.244, 1.128, 19.106], [6.779, 5.548, 13.576], [5.649, 2.952, 11.361], [10.29, 4.016, 12.252], [4.886, 1.662, 13.786], [6.285, 7.992, 17.728], [9.948, 1.499, 13.074], [6.832, 9.952, 13.162], [9.929, 3.045, 13.743], [8.651, 7.132, 17.122], [7.271, 10.248, 15.84], [6.969, 8.038, 13.333], [4.954, 6.54, 17.067], [9.08, 1.211, 11.281], [2.399, 2.864, 13.042], [0.736, 3.998, 14.695], [8.44, 7.845, 14.508]]}, "structure_after_r2SCAN": {"cell_angstrom": [10.5, 10.5, 28.0], "elements": "O O O O O Si Si O Si Si Si Si O O O O O O Si O O O Si O Si Si O Si Si O O O O O O Si O O O O Si O O O O Si Si Si O O O Si Si Si O O O O O O O Si O O O Si O O Si Si O O Hf O O O Hf Hf O O O O Hf O O Hf O O Hf O Hf O O O Hf O O O O O Hf Hf O O O O O O O Hf O O O O O O O Hf Hf Hf Hf O O O O O Hf O O Hf Hf O O Hf Hf O O Hf Hf O Hf Hf O O O Li O Li Li O V V O Li O O Li O O Li", "tags": "0001110111010010110000111011001110100011000101001010110000100111100011111221121121211121112222111222211222222112111211222111222222121121121112211111111111111111", "positions_angstrom": [[0.65, 7.372, 8.596], [7.923, 1.244, 8.824], [8.606, 9.774, 5.811], [1.726, 1.783, 16.872], [3.154, 9.896, 10.531], [7.89, 6.688, 9.966], [7.054, 9.508, 6.254], [6.652, 6.921, 10.969], [7.899, 2.875, 9.186], [6.226, 6.952, 12.539], [3.577, 5.791, 7.186], [1.962, 8.959, 14.197], [9.646, 9.429, 8.119], [1.666, 3.479, 5.259], [8.945, 7.916, 10.109], [0.365, 2.667, 7.357], [8.736, 5.409, 10.471], [2.584, 6.147, 11.127], [6.63, 6.561, 6.989], [2.725, 1.775, 6.881], [2.504, 6.864, 6.587], [7.392, 6.573, 8.434], [2.64, 2.384, 11.628], [1.494, 1.344, 11.172], [6.76, 4.174, 13.878], [6.426, 0.661, 8.562], [5.507, 0.413, 9.852], [9.91, 4.339, 10.677], [10.016, 9.482, 6.551], [9.395, 3.806, 5.487], [9.282, 2.932, 10.142], [5.722, 3.299, 13.107], [5.214, 9.752, 12.228], [0.58, 0.2, 6.368], [8.342, 3.6, 13.746], [1.262, 1.297, 7.371], [8.175, 3.65, 7.8], [7.003, 2.709, 5.56], [6.609, 3.293, 9.939], [2.939, 3.592, 10.587], [0.353, 3.848, 6.211], [1.536, 0.612, 8.799], [5.041, 6.431, 7.278], [4.056, 1.563, 11.723], [3.737, 4.37, 6.44], [3.045, 6.63, 12.594], [5.783, 1.675, 5.87], [3.136, 2.977, 5.875], [6.628, 4.122, 15.491], [4.432, 2.27, 5.142], [1.559, 10.426, 13.656], [7.929, 3.869, 6.213], [2.303, 5.0, 10.034], [1.688, 10.513, 10.262], [6.676, 9.743, 7.827], [6.801, 7.912, 6.084], [5.627, 1.62, 7.504], [6.175, 0.134, 5.428], [2.117, 7.894, 12.988], [0.434, 5.36, 6.827], [0.163, 8.031, 6.134], [10.209, 8.502, 9.314], [0.527, 9.395, 10.416], [4.62, 6.929, 12.608], [0.557, 8.754, 15.112], [0.928, 6.899, 7.04], [2.892, 5.455, 8.618], [7.207, 5.324, 6.102], [4.522, 10.597, 11.074], [2.311, 4.057, 14.25], [0.721, 4.746, 9.842], [2.774, 5.478, 13.693], [10.688, 3.211, 16.899], [1.741, 0.796, 20.619], [10.485, 8.901, 22.63], [6.956, 7.351, 19.013], [10.23, 0.203, 14.527], [3.488, 2.213, 21.103], [3.27, 8.84, 15.129], [10.556, 2.103, 18.874], [6.989, 0.843, 22.574], [10.154, 2.144, 15.154], [10.486, 7.461, 21.106], [6.237, 0.508, 14.398], [8.68, 2.54, 17.149], [8.711, 6.336, 18.393], [5.236, 8.576, 20.816], [1.657, 7.079, 16.906], [1.576, 0.656, 18.555], [5.288, 1.824, 16.895], [5.237, 10.049, 22.204], [8.748, 6.047, 20.62], [3.487, 0.843, 22.576], [8.734, 8.573, 20.818], [3.501, 2.906, 17.118], [2.029, 4.157, 17.739], [7.194, 10.274, 17.752], [6.983, 8.902, 22.632], [5.237, 3.327, 20.812], [6.989, 6.092, 22.575], [5.237, 4.798, 22.203], [1.533, 5.922, 18.466], [7.521, 0.497, 11.972], [10.49, 6.092, 22.58], [3.487, 6.094, 22.577], [3.488, 8.903, 22.63], [8.748, 0.796, 20.62], [1.74, 6.046, 20.62], [10.489, 0.841, 22.577], [10.599, 8.664, 17.18], [4.856, 4.186, 17.913], [8.738, 3.324, 20.817], [3.44, 6.882, 18.884], [10.33, 9.988, 18.832], [3.434, 3.447, 15.232], [1.737, 8.574, 20.819], [8.532, 9.834, 14.151], [3.48, 8.164, 16.958], [3.486, 7.464, 21.105], [6.985, 7.463, 21.106], [1.738, 10.048, 22.205], [2.002, 9.508, 17.597], [10.15, 4.979, 17.824], [7.242, 4.97, 18.21], [5.242, 0.8, 20.619], [10.489, 3.652, 22.627], [8.738, 10.047, 22.205], [6.986, 3.653, 22.629], [1.74, 3.324, 20.816], [1.74, 4.798, 22.204], [8.815, 0.814, 18.362], [3.49, 3.652, 22.629], [4.63, 9.447, 17.976], [5.387, 6.03, 18.472], [6.986, 2.214, 21.104], [10.51, 7.3, 18.982], [9.687, 10.485, 16.542], [8.741, 4.798, 22.204], [5.437, 0.604, 18.498], [6.989, 2.01, 19.018], [6.78, 3.3, 17.242], [10.489, 2.211, 21.103], [5.238, 6.049, 20.618], [3.482, 1.653, 18.903], [6.878, 5.692, 13.338], [5.56, 3.011, 11.308], [10.392, 4.195, 12.234], [4.963, 1.883, 13.965], [6.485, 8.514, 17.551], [9.862, 1.601, 12.82], [6.824, 10.082, 13.125], [9.937, 3.083, 13.581], [8.875, 7.588, 16.868], [7.541, 10.502, 15.741], [6.918, 8.182, 13.32], [5.188, 7.069, 16.844], [9.002, 1.197, 11.053], [2.178, 2.953, 13.057], [0.824, 4.15, 14.935], [8.377, 7.952, 14.538]]}, "run_times": ["melt and quench of 2 cells with the learned potential PET-MAD, 64 runs (160 atoms): 2,052 to 5,844 s each on 4 vCPUs (AMD EPYC, Intel Xeon).", "r²SCAN relaxation, 127 runs (160 atoms): 99 to 671 s each on 16 vCPUs (AMD EPYC, Intel Xeon).", "HSE06 single point, 4 runs (160 atoms): 463 to 882 s each on 16 vCPUs (AMD EPYC, Intel Xeon)."]}